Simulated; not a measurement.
{"material": "amorphous Zr₀.₈Al₀.₂O₁.₉ on Ge", "family": "amorphous insulators on silicon, germanium and other cubic channels", "design": {"channel": "Ge", "host": "Zr", "guest": "Al", "share": 0.2, "nitrogen": 0}, "what": "one periodic stack of amorphous Zr₀.₈Al₀.₂O₁.₉ and Ge(001), with two interfaces", "formula": "Al8Zr32Ge88O92", "method": "A stack is periodic, with two abrupt interfaces on Ge(001), and has no native oxide, interlayer, hydrogen or fixed charge. The insulator has just enough extra anions to take the electrons of the faces' cut bonds. The insulator was melted and quenched between the faces by the learned potential PET-MAD, with every mass set to 25 u, under restraints that keep the channel whole, its back bonds free of anions, the anions apart and the film unpolarised. Then r²SCAN relaxed it for up to about eight steps at one k-point, with the channel's inner planes held, and lined up the two sides by the potentials at their atoms. The insulator's edges are medians over 6 cells of the glass alone, which PET-MAD quenched and r²SCAN relaxed. They are from PBE0 with 1/ε∞ of exact exchange, in one snapshot of PET-MAD's zero-point and 300 K vibrations. The channel's edges are HSE06's at r²SCAN's lattice, with the valence edge raised as spin–orbit coupling raises r²SCAN's. The code is our DFT code, but for the channel's lattice and spin–orbit shift and the glass's ε∞, which are VASP's.", "check_against_measurements": {"summary": "This method failed its check, against internal photoemission from one group on 12 channels and photoemission from seven groups on silicon. Between channels, a change in the insulator's conduction edge over the channel's valence edge was 0.68 eV off (root mean square), where 0.5 was allowed and predicting no change gives 0.70. A change of insulator was 0.69 eV off for electrons, against 0.64, and 0.87 for holes, against 0.92. Without silica, both were about twice as far off as predicting no change. Against internal photoemission, the conduction edges of insulators other than silica lay 0.5 eV too low on silicon, on average, and 0.5 eV too high on germanium. Barriers for holes were 0.7 eV too high on average, and Al₂O₃'s and HfO₂'s on silicon 0.9 to 2.3 eV too high. Nine of the alloy channels weren't compared, SiGe among them. The channel's gap, which the barrier for electrons subtracts, is unchecked, as are the density, the permittivity and the bonds.", "properties": {}}, "caveats": ["The potential feels no long-range field, and it sets where the ions near the interface end up, and so the interface's dipole. Melting eight pairs again in r²SCAN moved their mean barriers by up to 0.7 eV, and the standard errors leave that out.", "A stack has a gap if r²SCAN gives it over 0.3 eV at its one k-point. The others are averaged in, and the mean is unsound if they are the majority.", "By our own rule, a cell is partly crystallised if its cations' strongest Bragg peak is over half a perfect crystal's. Glassy ones have 0.15 to 0.4 of it, and some lie between.", "The hybrid's gaps of these glasses can miss those of real films by about 2 eV either way. Silica's is 9.9 eV against a measured 8.9 (Afanas'ev and Stesmans, 2000)."], "this_stack": {"electron_barrier_ev": 2.518, "hole_barrier_ev": 2.662, "r2scan_gap_at_one_k_point_ev": 0.121}, "mean_of_all_stacks": {"electron_barrier_ev": 2.214, "hole_barrier_ev": 2.964, "percent_with_a_gap": 90.0}, "partly_crystallised": false, "strongest_bragg_peak_of_the_cations": 0.262, "mean_atom_of_the_channel_faces": {"bonds_to_insulator_anions": 2.062, "bonds_to_insulator_cations": 0.0, "bonds_along_the_face": 0.0, "share_with_under_four_bonds": 0.062}, "largest_force_left_ev_angstrom": 0.099, "quench_ps": 13.8, "structure_from_learned_potential": {"lattice_angstrom": [[11.361, 0.0, 0.0], [0.0, 11.361, 0.0], [0.0, 0.0, 30.962]], "sites_fractional": [["Ge", 0.0257, 0.0398, 0.4617], ["Ge", 0.2726, 0.2397, 0.4662], ["Ge", 0.0334, 0.5092, 0.4578], ["Ge", 0.2364, 0.7199, 0.4644], ["Ge", 0.5369, 0.005, 0.4638], ["Ge", 0.7277, 0.2249, 0.4532], ["Ge", 0.4676, 0.478, 0.4631], ["Ge", 0.7364, 0.7409, 0.4633], ["Ge", 0.141, 0.3631, 0.4146], ["Ge", 0.3901, 0.1188, 0.4165], ["Ge", 0.1256, 0.8746, 0.421], ["Ge", 0.3747, 0.6244, 0.4142], ["Ge", 0.6072, 0.3671, 0.4131], ["Ge", 0.8859, 0.1327, 0.4104], ["Ge", 0.6295, 0.8674, 0.4124], ["Ge", 0.8777, 0.6221, 0.4181], ["Ge", 0.006, 0.2582, 0.3661], ["Ge", 0.2522, 0.9962, 0.3716], ["Ge", 0.9987, 0.7518, 0.3708], ["Ge", 0.2525, 0.498, 0.3678], ["Ge", 0.4934, 0.2458, 0.3653], ["Ge", 0.7542, 0.0, 0.3681], ["Ge", 0.4985, 0.7496, 0.3678], ["Ge", 0.748, 0.498, 0.371], ["Ge", 0.125, 0.125, 0.3211], ["Ge", 0.375, 0.375, 0.3211], ["Ge", 0.125, 0.625, 0.3211], ["Ge", 0.375, 0.875, 0.3211], ["Ge", 0.625, 0.125, 0.3211], ["Ge", 0.875, 0.375, 0.3211], ["Ge", 0.625, 0.625, 0.3211], ["Ge", 0.875, 0.875, 0.3211], ["Ge", 0.0, 0.0, 0.2752], ["Ge", 0.25, 0.25, 0.2752], ["Ge", 0.0, 0.5, 0.2752], ["Ge", 0.25, 0.75, 0.2752], ["Ge", 0.5, 0.0, 0.2752], ["Ge", 0.75, 0.25, 0.2752], ["Ge", 0.5, 0.5, 0.2752], ["Ge", 0.75, 0.75, 0.2752], ["Ge", 0.125, 0.375, 0.2293], ["Ge", 0.375, 0.125, 0.2293], ["Ge", 0.125, 0.875, 0.2293], ["Ge", 0.375, 0.625, 0.2293], ["Ge", 0.625, 0.375, 0.2293], ["Ge", 0.875, 0.125, 0.2293], ["Ge", 0.625, 0.875, 0.2293], ["Ge", 0.875, 0.625, 0.2293], ["Ge", 0.0, 0.25, 0.1835], ["Ge", 0.25, 0.0, 0.1835], ["Ge", 0.0, 0.75, 0.1835], ["Ge", 0.25, 0.5, 0.1835], ["Ge", 0.5, 0.25, 0.1835], ["Ge", 0.75, 0.0, 0.1835], ["Ge", 0.5, 0.75, 0.1835], ["Ge", 0.75, 0.5, 0.1835], ["Ge", 0.125, 0.125, 0.1376], ["Ge", 0.375, 0.375, 0.1376], ["Ge", 0.125, 0.625, 0.1376], ["Ge", 0.375, 0.875, 0.1376], ["Ge", 0.625, 0.125, 0.1376], ["Ge", 0.875, 0.375, 0.1376], ["Ge", 0.625, 0.625, 0.1376], ["Ge", 0.875, 0.875, 0.1376], ["Ge", 1.0, 0.9983, 0.0901], ["Ge", 0.2557, 0.2487, 0.0913], ["Ge", 0.0082, 0.4916, 0.0957], ["Ge", 0.2527, 0.7515, 0.0908], ["Ge", 0.5025, 0.0019, 0.0914], ["Ge", 0.7524, 0.2465, 0.0905], ["Ge", 0.4972, 0.5039, 0.0894], ["Ge", 0.7479, 0.7533, 0.0925], ["Ge", 0.1335, 0.3773, 0.0482], ["Ge", 0.3861, 0.1319, 0.0445], ["Ge", 0.1256, 0.8717, 0.0442], ["Ge", 0.3848, 0.642, 0.0429], ["Ge", 0.6254, 0.3754, 0.046], ["Ge", 0.8734, 0.1165, 0.0429], ["Ge", 0.6439, 0.8965, 0.047], ["Ge", 0.8825, 0.6201, 0.0566], ["Ge", 0.0134, 0.2448, 0.0041], ["Ge", 0.2456, 0.0151, 0.002], ["Ge", 0.0052, 0.7226, 0.0056], ["Ge", 0.229, 0.5321, 0.0047], ["Ge", 0.5257, 0.2426, 0.9947], ["Ge", 0.7405, 0.0159, 0.9856], ["Ge", 0.5291, 0.77, 0.0], ["Ge", 0.7876, 0.4766, 0.0104], ["O", 0.3374, 0.2062, 0.5188], ["O", 0.6458, 0.2755, 0.8159], ["O", 0.9648, 0.4474, 0.5905], ["Zr", 0.2, 0.1213, 0.5544], ["O", 0.4811, 0.5478, 0.6001], ["O", 0.7474, 0.3416, 0.4888], ["O", 0.744, 0.5151, 0.5722], ["O", 0.4807, 0.64, 0.7785], ["Zr", 0.6104, 0.2087, 0.8814], ["O", 0.8732, 0.1216, 0.6452], ["O", 0.4594, 0.3053, 0.8571], ["O", 0.3242, 0.4342, 0.6861], ["Zr", 0.4103, 0.9692, 0.7442], ["O", 0.8032, 0.6686, 0.6429], ["Zr", 0.8463, 0.3896, 0.5392], ["O", 0.1488, 0.1216, 0.4849], ["O", 0.0482, 0.1316, 0.5832], ["O", 0.8792, 0.4825, 0.8753], ["O", 0.4612, 0.6455, 0.6935], ["O", 0.2527, 0.6401, 0.7893], ["O", 0.0398, 0.4306, 0.7504], ["O", 0.4944, 0.2992, 0.9421], ["O", 0.3172, 0.7442, 0.5122], ["O", 0.7231, 0.6852, 0.7259], ["O", 0.0291, 0.2649, 0.9466], ["Zr", 0.5366, 0.4183, 0.8017], ["O", 0.0048, 0.6794, 0.758], ["Zr", 0.6326, 0.9343, 0.608], ["O", 0.5245, 0.0649, 0.8935], ["O", 0.0791, 0.7999, 0.82], ["O", 0.8242, 0.7578, 0.811], ["Zr", 0.6825, 0.1183, 0.7857], ["O", 0.3885, 0.3179, 0.7755], ["O", 0.7504, 0.1004, 0.8492], ["O", 0.824, 0.2355, 0.5624], ["O", 0.2496, 0.2802, 0.8921], ["O", 0.6455, 0.6454, 0.4932], ["O", 0.6461, 0.6832, 0.9823], ["Zr", 0.659, 0.3206, 0.6948], ["Zr", 0.203, 0.932, 0.826], ["O", 0.7835, 0.4538, 0.698], ["Al", 0.7722, 0.6808, 0.9491], ["O", 0.5192, 0.8397, 0.7352], ["O", 0.2086, 0.2618, 0.72], ["Al", 0.1051, 0.6528, 0.8025], ["O", 0.5201, 0.0672, 0.7833], ["O", 0.4848, 0.2601, 0.6881], ["O", 0.9995, 0.1044, 0.7116], ["Zr", 0.6007, 0.6079, 0.556], ["O", 0.5049, 0.8038, 0.8662], ["Zr", 0.2816, 0.9349, 0.645], ["O", 0.736, 0.2744, 0.9189], ["O", 0.8968, 0.8571, 0.711], ["Zr", 0.3968, 0.6984, 0.8363], ["O", 0.5921, 0.4202, 0.7424], ["Zr", 0.3128, 0.2149, 0.8263], ["O", 0.7831, 0.8446, 0.5008], ["O", 0.3842, 0.5417, 0.8688], ["Zr", 0.4493, 0.157, 0.6334], ["Zr", 0.351, 0.3883, 0.5538], ["O", 0.2174, 0.6193, 0.6928], ["O", 0.3369, 0.3938, 0.4793], ["Zr", 0.8395, 0.0307, 0.7011], ["O", 0.0406, 0.0113, 0.799], ["Zr", 0.9277, 0.1147, 0.841], ["O", 0.1182, 0.9741, 0.6539], ["Zr", 0.355, 0.5934, 0.6411], ["O", 0.6783, 0.0843, 0.4831], ["Al", 0.1124, 0.4035, 0.596], ["O", 0.9827, 0.4314, 0.5022], ["O", 0.4556, 0.8468, 0.9591], ["Zr", 0.9849, 0.3973, 0.8209], ["Zr", 0.3901, 0.8489, 0.5557], ["O", 0.2789, 0.01, 0.9456], ["Al", 0.5702, 0.6914, 0.7334], ["O", 0.4868, 0.4974, 0.5205], ["O", 0.9888, 0.5288, 0.6755], ["O", 0.2963, 0.466, 0.9603], ["O", 0.8149, 0.0004, 0.7701], ["O", 0.7974, 0.5243, 0.9558], ["Zr", 0.1607, 0.1382, 0.9183], ["O", 0.3906, 0.0467, 0.6854], ["O", 0.1372, 0.1256, 0.9887], ["Zr", 0.8794, 0.3649, 0.923], ["O", 0.045, 0.0486, 0.8859], ["O", 0.441, 0.2926, 0.5926], ["Zr", 0.418, 0.9223, 0.9019], ["O", 0.1539, 0.2728, 0.8133], ["O", 0.723, 0.1716, 0.7227], ["O", 0.6226, 0.5308, 0.8385], ["O", 0.7175, 0.9045, 0.6648], ["O", 0.9412, 0.223, 0.7893], ["O", 0.2609, 0.0791, 0.7805], ["Zr", 0.7758, 0.6104, 0.8452], ["Al", 0.7657, 0.1871, 0.6104], ["Zr", 0.0672, 0.1397, 0.6449], ["O", 0.8475, 0.4898, 0.7932], ["O", 0.8965, 0.7597, 0.9686], ["O", 0.5706, 0.7806, 0.5763], ["O", 0.9354, 0.0315, 0.5066], ["Al", 0.7849, 0.7713, 0.6837], ["O", 0.7355, 0.3324, 0.6351], ["Al", 0.3609, 0.3136, 0.7185], ["O", 0.2424, 0.4951, 0.5997], ["Zr", 0.1422, 0.4432, 0.6958], ["O", 0.1297, 0.6158, 0.4822], ["O", 0.4574, 0.9779, 0.6073], ["Zr", 0.8982, 0.5457, 0.7352], ["Zr", 0.9342, 0.8452, 0.778], ["O", 0.6183, 0.1211, 0.9866], ["O", 0.1122, 0.6215, 0.9839], ["O", 0.3321, 0.7666, 0.6179], ["O", 0.2665, 0.1295, 0.6202], ["Zr", 0.3698, 0.403, 0.9076], ["O", 0.3314, 0.8529, 0.7899], ["O", 0.1002, 0.3274, 0.6467], ["Zr", 0.8413, 0.5003, 0.6356], ["O", 0.0799, 0.5329, 0.8349], ["O", 0.2819, 0.824, 0.8714], ["O", 0.629, 0.1212, 0.6286], ["Al", 0.7907, 0.9917, 0.5157], ["O", 0.7529, 0.7036, 0.8959], ["O", 0.1833, 0.3152, 0.5578], ["Zr", 0.1003, 0.168, 0.7605], ["O", 0.2827, 0.0627, 0.8651], ["O", 0.2839, 0.8603, 0.7069], ["O", 0.4816, 0.9478, 0.5117], ["O", 0.8853, 0.3585, 0.9956], ["O", 0.745, 0.0032, 0.5691], ["O", 0.9536, 0.2711, 0.8701], ["Zr", 0.3233, 0.7052, 0.7341], ["O", 0.2517, 0.951, 0.5668]]}, "structure_after_r2scan": {"lattice_angstrom": [[11.361, 0.0, 0.0], [0.0, 11.361, 0.0], [0.0, 0.0, 30.962]], "sites_fractional": [["Ge", 0.0202, 0.0445, 0.4611], ["Ge", 0.2694, 0.2443, 0.4651], ["Ge", 0.0256, 0.5109, 0.4588], ["Ge", 0.2349, 0.7205, 0.462], ["Ge", 0.5324, 0.0087, 0.4631], ["Ge", 0.7301, 0.2254, 0.4502], ["Ge", 0.4632, 0.4723, 0.4602], ["Ge", 0.7348, 0.7447, 0.4611], ["Ge", 0.1341, 0.3661, 0.4144], ["Ge", 0.3848, 0.1203, 0.4154], ["Ge", 0.1222, 0.8765, 0.4214], ["Ge", 0.3741, 0.6233, 0.413], ["Ge", 0.6047, 0.3639, 0.412], ["Ge", 0.8836, 0.1291, 0.408], ["Ge", 0.6234, 0.8695, 0.4109], ["Ge", 0.8723, 0.6214, 0.4164], ["Ge", 0.0052, 0.2572, 0.3656], ["Ge", 0.2495, 0.995, 0.3712], ["Ge", 0.9978, 0.7514, 0.3709], ["Ge", 0.2499, 0.4968, 0.3677], ["Ge", 0.4913, 0.2435, 0.3646], ["Ge", 0.7516, 0.9976, 0.3672], ["Ge", 0.4966, 0.7484, 0.3668], ["Ge", 0.7456, 0.4957, 0.3704], ["Ge", 0.125, 0.125, 0.3211], ["Ge", 0.375, 0.375, 0.3211], ["Ge", 0.125, 0.625, 0.3211], ["Ge", 0.375, 0.875, 0.3211], ["Ge", 0.625, 0.125, 0.3211], ["Ge", 0.875, 0.375, 0.3211], ["Ge", 0.625, 0.625, 0.3211], ["Ge", 0.875, 0.875, 0.3211], ["Ge", 0.0, 0.0, 0.2752], ["Ge", 0.25, 0.25, 0.2752], ["Ge", 0.0, 0.5, 0.2752], ["Ge", 0.25, 0.75, 0.2752], ["Ge", 0.5, 0.0, 0.2752], ["Ge", 0.75, 0.25, 0.2752], ["Ge", 0.5, 0.5, 0.2752], ["Ge", 0.75, 0.75, 0.2752], ["Ge", 0.125, 0.375, 0.2293], ["Ge", 0.375, 0.125, 0.2293], ["Ge", 0.125, 0.875, 0.2293], ["Ge", 0.375, 0.625, 0.2293], ["Ge", 0.625, 0.375, 0.2293], ["Ge", 0.875, 0.125, 0.2293], ["Ge", 0.625, 0.875, 0.2293], ["Ge", 0.875, 0.625, 0.2293], ["Ge", 0.0, 0.25, 0.1835], ["Ge", 0.25, 0.0, 0.1835], ["Ge", 0.0, 0.75, 0.1835], ["Ge", 0.25, 0.5, 0.1835], ["Ge", 0.5, 0.25, 0.1835], ["Ge", 0.75, 0.0, 0.1835], ["Ge", 0.5, 0.75, 0.1835], ["Ge", 0.75, 0.5, 0.1835], ["Ge", 0.125, 0.125, 0.1376], ["Ge", 0.375, 0.375, 0.1376], ["Ge", 0.125, 0.625, 0.1376], ["Ge", 0.375, 0.875, 0.1376], ["Ge", 0.625, 0.125, 0.1376], ["Ge", 0.875, 0.375, 0.1376], ["Ge", 0.625, 0.625, 0.1376], ["Ge", 0.875, 0.875, 0.1376], ["Ge", 0.998, 0.9997, 0.0902], ["Ge", 0.2541, 0.2499, 0.0908], ["Ge", 0.006, 0.493, 0.0952], ["Ge", 0.251, 0.7523, 0.0907], ["Ge", 0.501, 0.0028, 0.0915], ["Ge", 0.7504, 0.2484, 0.0904], ["Ge", 0.4957, 0.5037, 0.0896], ["Ge", 0.7457, 0.755, 0.0924], ["Ge", 0.1296, 0.3774, 0.0465], ["Ge", 0.3832, 0.1297, 0.0429], ["Ge", 0.1207, 0.8705, 0.0433], ["Ge", 0.381, 0.64, 0.0423], ["Ge", 0.6216, 0.3746, 0.0442], ["Ge", 0.8689, 0.1167, 0.0431], ["Ge", 0.6391, 0.8956, 0.0459], ["Ge", 0.8787, 0.6211, 0.0553], ["Ge", 0.0066, 0.245, 0.004], ["Ge", 0.239, 0.0149, 0.0017], ["Ge", 0.0008, 0.7214, 0.0038], ["Ge", 0.224, 0.534, 0.0037], ["Ge", 0.5244, 0.2369, 0.9933], ["Ge", 0.7385, 0.0154, 0.9867], ["Ge", 0.523, 0.7677, 0.9999], ["Ge", 0.7829, 0.4778, 0.0095], ["O", 0.3334, 0.2073, 0.5161], ["O", 0.6331, 0.2743, 0.817], ["O", 0.9479, 0.4395, 0.5905], ["Zr", 0.195, 0.1338, 0.5525], ["O", 0.4467, 0.5492, 0.5917], ["O", 0.7629, 0.3463, 0.4822], ["O", 0.7283, 0.5167, 0.5714], ["O", 0.4628, 0.6531, 0.7759], ["Zr", 0.5985, 0.202, 0.8824], ["O", 0.8573, 0.126, 0.642], ["O", 0.4481, 0.2984, 0.857], ["O", 0.3133, 0.438, 0.6856], ["Zr", 0.3888, 0.9791, 0.7434], ["O", 0.7914, 0.6759, 0.6402], ["Zr", 0.8323, 0.3918, 0.5394], ["O", 0.1419, 0.1315, 0.4815], ["O", 0.0381, 0.154, 0.5785], ["O", 0.8675, 0.4796, 0.8734], ["O", 0.4457, 0.6526, 0.6903], ["O", 0.2368, 0.6449, 0.7869], ["O", 0.0261, 0.4274, 0.7483], ["O", 0.4852, 0.2943, 0.9408], ["O", 0.3161, 0.7426, 0.5097], ["O", 0.7033, 0.6984, 0.7228], ["O", 0.0168, 0.258, 0.9455], ["Zr", 0.5219, 0.4159, 0.8052], ["O", 0.9918, 0.6817, 0.7555], ["Zr", 0.6191, 0.9362, 0.6063], ["O", 0.5119, 0.0568, 0.8909], ["O", 0.0623, 0.8038, 0.8178], ["O", 0.8102, 0.7547, 0.8078], ["Zr", 0.6717, 0.121, 0.7848], ["O", 0.374, 0.3201, 0.7759], ["O", 0.7397, 0.0977, 0.8479], ["O", 0.7911, 0.2371, 0.5598], ["O", 0.2383, 0.2814, 0.892], ["O", 0.6444, 0.659, 0.4946], ["O", 0.6399, 0.6819, 0.9807], ["Zr", 0.6443, 0.3296, 0.6973], ["Zr", 0.1852, 0.9363, 0.8262], ["O", 0.7629, 0.4697, 0.6972], ["Al", 0.7668, 0.6804, 0.9481], ["O", 0.4917, 0.8461, 0.7306], ["O", 0.1972, 0.2679, 0.7197], ["Al", 0.0897, 0.6574, 0.8009], ["O", 0.5093, 0.0718, 0.7786], ["O", 0.4733, 0.2639, 0.6874], ["O", 0.9881, 0.1101, 0.7085], ["Zr", 0.5869, 0.6116, 0.5543], ["O", 0.4899, 0.7992, 0.8644], ["Zr", 0.2644, 0.9393, 0.6434], ["O", 0.7271, 0.2754, 0.9167], ["O", 0.8865, 0.8614, 0.7084], ["Zr", 0.3807, 0.6962, 0.8345], ["O", 0.5742, 0.4224, 0.7447], ["Zr", 0.2966, 0.2179, 0.8263], ["O", 0.7997, 0.8568, 0.4901], ["O", 0.3774, 0.5292, 0.8616], ["Zr", 0.435, 0.1596, 0.6329], ["Zr", 0.3468, 0.4079, 0.5564], ["O", 0.2046, 0.625, 0.6903], ["O", 0.3278, 0.3996, 0.4761], ["Zr", 0.8274, 0.0347, 0.6996], ["O", 0.0251, 0.0155, 0.7967], ["Zr", 0.9168, 0.1158, 0.8416], ["O", 0.0986, 0.977, 0.6456], ["Zr", 0.3329, 0.6037, 0.6407], ["O", 0.674, 0.0882, 0.4802], ["Al", 0.0988, 0.4025, 0.5945], ["O", 0.975, 0.4454, 0.5051], ["O", 0.4478, 0.8418, 0.9581], ["Zr", 0.9715, 0.3975, 0.8206], ["Zr", 0.3766, 0.8546, 0.5541], ["O", 0.2681, 0.0067, 0.9446], ["Al", 0.5525, 0.7016, 0.7311], ["O", 0.4933, 0.4892, 0.5164], ["O", 0.9753, 0.5258, 0.6739], ["O", 0.29, 0.4732, 0.9574], ["O", 0.7981, 0.9992, 0.7666], ["O", 0.791, 0.5237, 0.9543], ["Zr", 0.1506, 0.1368, 0.9182], ["O", 0.3701, 0.0541, 0.6838], ["O", 0.1326, 0.1273, 0.9878], ["Zr", 0.8697, 0.3645, 0.9229], ["O", 0.0399, 0.045, 0.8832], ["O", 0.4246, 0.2985, 0.593], ["Zr", 0.4061, 0.9168, 0.9017], ["O", 0.137, 0.2757, 0.8125], ["O", 0.7122, 0.1782, 0.7217], ["O", 0.6109, 0.5364, 0.8366], ["O", 0.7074, 0.9124, 0.6627], ["O", 0.9234, 0.2232, 0.7886], ["O", 0.2447, 0.0848, 0.7795], ["Zr", 0.7656, 0.6106, 0.8446], ["Al", 0.7468, 0.1986, 0.6109], ["Zr", 0.0474, 0.1429, 0.6406], ["O", 0.8339, 0.4877, 0.7914], ["O", 0.8942, 0.7572, 0.9658], ["O", 0.5531, 0.7806, 0.5759], ["O", 0.9277, 0.0502, 0.5053], ["Al", 0.7726, 0.7781, 0.6816], ["O", 0.7196, 0.3381, 0.6364], ["Al", 0.3501, 0.3189, 0.7189], ["O", 0.2203, 0.502, 0.6018], ["Zr", 0.132, 0.4422, 0.6941], ["O", 0.1267, 0.6178, 0.4784], ["O", 0.4405, 0.9797, 0.6062], ["Zr", 0.8893, 0.5452, 0.7348], ["Zr", 0.9181, 0.8478, 0.7761], ["O", 0.6187, 0.1212, 0.978], ["O", 0.1078, 0.6221, 0.9816], ["O", 0.3126, 0.7737, 0.6149], ["O", 0.2543, 0.1321, 0.6173], ["Zr", 0.3619, 0.4016, 0.9069], ["O", 0.3105, 0.8597, 0.7873], ["O", 0.0908, 0.326, 0.645], ["Zr", 0.8265, 0.5067, 0.6356], ["O", 0.064, 0.5365, 0.8321], ["O", 0.2675, 0.8232, 0.8691], ["O", 0.6131, 0.1222, 0.6233], ["Al", 0.7868, 0.9963, 0.5131], ["O", 0.7453, 0.7053, 0.8948], ["O", 0.1814, 0.3285, 0.5549], ["Zr", 0.0843, 0.1733, 0.7593], ["O", 0.2709, 0.065, 0.8638], ["O", 0.2609, 0.8676, 0.7043], ["O", 0.4776, 0.9504, 0.5104], ["O", 0.8788, 0.3585, 0.994], ["O", 0.7313, 0.9837, 0.5645], ["O", 0.9457, 0.2709, 0.8696], ["Zr", 0.3087, 0.7159, 0.7333], ["O", 0.24, 0.9596, 0.5594]]}, "definitions": "The barrier for holes is the channel's valence edge less the insulator's, and that for electrons is the insulator's conduction edge less the channel's. By our own rule, the glass's valence edge passes over one filled level for every 20 anions, which in oxides usually puts it 0.2 to 0.7 eV under the highest, and with nitrogen can put it further. Its conduction edge passes over up to as many empty levels that are spread over fewer than ten atoms.", "run_times": ["r²SCAN and HSE06 on the channel's crystal in our DFT code (8 atoms): 44 s on 16 vCPUs (Intel Xeon).", "melt, quench and vibrations of the glass with PET-MAD, 6 runs (116 atoms): 927 to 3,151 s each on 4 vCPUs (AMD EPYC, Intel Xeon).", "r²SCAN relaxation of the glass in our DFT code, 6 runs (116 atoms): 116 to 660 s each on 16 vCPUs (AMD EPYC, Intel Xeon).", "levels of the glass in our DFT code, once with HSE06 and twice with dielectric-dependent PBE0, 6 runs (116 atoms): 345 to 671 s each on 16 vCPUs (AMD EPYC, Intel Xeon).", "melt and quench of the insulator on the channel with PET-MAD, 10 runs (220 atoms): 418 to 1,483 s each on 16 vCPUs (AMD EPYC, Intel Xeon).", "r²SCAN relaxation of the stack in our DFT code, 10 runs (220 atoms): 241 to 523 s each on 16 vCPUs (Intel Xeon)."]}